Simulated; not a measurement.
{"formula": "Ta2Ru6B", "space_group": "Fm-3m", "property": "Bader charges", "method": {"name": "r²SCAN, with Bader's analysis of the density", "program": "our DFT code", "known_error": "In our tests on over 100 crystals, our DFT code's and VASP's mean charges of an element differed by 0.01 e in the median, and by about 0.3 e at most, in perchlorates, where our DFT code's match a calculation with all the electrons."}, "notes": ["A Bader charge is not an oxidation state: in a salt it's usually smaller, and in an alloy it also counts how the atoms share the space.", "Our own script averages the atoms' charges, and gives any maximum of the density on a bond between two like atoms of a non-metal or metalloid to those atoms.", "Electrons between the atoms, as in an electride, count as an atom's unless the density has a maximum there.", "The values leave out spin–orbit coupling."], "structure": {"cell": {"a": 7.897}, "sites": [["Ta", "8c", 0.25, 0.25, 0.25], ["Ru", "24e", 0.2595, 0, 0], ["B", "4a", 0, 0, 0]], "relaxed_in": "r²SCAN", "starting_structure": "a calculated one from the Open Quantum Materials Database"}, "values": {"mean_charges_e": {"Ta": 1.46, "Ru": -0.47, "B": -0.08}, "mean_basin_volumes_Å3": {"Ta": 12.8, "Ru": 15.3, "B": 5.8}}, "ground_state": {"method": "r²SCAN", "program": "our DFT code", "energy_above_hull_meV_per_atom": 13, "magnetic_order": "none"}, "run_times": {"this_property": ["Our DFT code, r²SCAN single point with Bader charges (9 atoms, 9×9×9 k-mesh): 22 s on 4 vCPUs (AMD EPYC)."]}}